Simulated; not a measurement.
{"formula": "RbK(NO3)2", "space_group": "C2/c", "property": "phonon spectrum", "method": {"name": "harmonic phonons by finite displacements in r²SCAN", "program": "The DFT code for the forces and phonopy 4.13 for the interpolation, with our own scripts for the force constants and sums", "known_error": "In our tests of r²SCAN on insulators without moments, the highest optical frequency at Γ, without any longitudinal shift, was typically 1.3% from the measured one (91 crystals) and the entropy at 298 K 1.2% (62), with nine in ten within about 6 and 4%, but one soft polar mode was 30% too low."}, "notes": ["The force constants are from frozen waves at 6 distinct wavevectors, on a superlattice that is at least 14 Å across.", "The LO–TO splitting is from Born charges and ε∞ found by perturbation theory with r²SCAN.", "The optical frequencies at Γ are without the shift of the longitudinal modes.", "The sums over the modes are given whether or not the crystal survives to each temperature, and leave out anharmonicity and thermal expansion.", "An instability between the calculated wavevectors could be missed, as could a weak one to a uniform strain.", "The Debye temperature is that of a Debye spectrum with the same mean frequency, and can lie far from the usual one, which rests on the sound waves.", "The dispersion's lines are in the reciprocal axes of the conventional cell, and run from Γ up to the wave that doubles the primitive cell. A point with * is interpolated, which is least sure for the lowest branches, and can make a real mode imaginary. At ζ = 0 the longitudinal modes have their shift for that direction.", "Wavevectors q are in the reciprocal axes of the conventional cell. After ≡ comes the shortest equivalent one.", "The remaining notes are on the crystal's structure and ground state.", "The gap in r²SCAN is typically 20 to 30% too narrow, by our tests."], "values": {"has_imaginary_modes": false, "highest_frequency_cm-1": 1460, "optical_frequencies_at_gamma_cm-1": [46, 49, 52, 60, 60, 64, 71, 75, 86, 88, 91, 92, 99, 100, 102, 102, 108, 112, 113, 114, 116, 122, 132, 136, 136, 147, 149, 153, 157, 160, 164, 168, 171, 719, 720, 720, 721, 725, 725, 725, 726, 831, 832, 832, 832, 1082, 1082, 1082, 1082, 1366, 1375, 1396, 1399, 1400, 1405, 1414, 1419], "highest_longitudinal_frequency_at_gamma_cm-1": 1460, "frequencies_at_zone_boundary_cm-1": {"q = (0, 0, 1/2)": [27, 27, 32, 32, 43, 43, 53, 53, 74, 74, 82, 82, 88, 88, 97, 97, 101, 101, 107, 107, 117, 117, 126, 126, 128, 128, 136, 136, 144, 144, 152, 152, 157, 157, 185, 185, 719, 719, 720, 720, 725, 725, 725, 725, 832, 832, 832, 832, 1082, 1082, 1082, 1082, 1386, 1386, 1396, 1396, 1412, 1412, 1417, 1417], "q = (1/2, 1/2, 0)": [28, 33, 46, 52, 57, 58, 64, 67, 69, 78, 79, 84, 92, 97, 97, 100, 103, 103, 106, 108, 113, 114, 116, 121, 124, 126, 132, 135, 146, 150, 153, 156, 159, 168, 170, 172, 719, 720, 720, 720, 725, 725, 725, 725, 831, 831, 832, 832, 1082, 1082, 1082, 1082, 1377, 1384, 1392, 1403, 1411, 1413, 1429, 1445], "q = (1/2, 1/2, 1/2)": [28, 39, 44, 50, 52, 57, 62, 71, 79, 82, 85, 88, 91, 93, 93, 99, 102, 104, 108, 111, 113, 114, 115, 125, 126, 127, 135, 135, 139, 142, 144, 153, 155, 165, 177, 184, 719, 719, 719, 721, 725, 725, 725, 726, 831, 831, 832, 833, 1082, 1082, 1082, 1082, 1376, 1381, 1391, 1394, 1401, 1417, 1429, 1434], "q = (1, 0, 0) ≡ (0, 1, 0)": [32, 44, 48, 53, 63, 66, 68, 76, 83, 84, 87, 88, 95, 97, 98, 101, 102, 104, 108, 111, 112, 114, 118, 118, 122, 128, 132, 138, 141, 142, 150, 155, 158, 163, 167, 169, 719, 719, 720, 720, 724, 725, 725, 725, 831, 832, 832, 832, 1082, 1082, 1082, 1082, 1370, 1375, 1396, 1402, 1404, 1423, 1437, 1456], "q = (1, 0, 1/2)": [42, 42, 51, 51, 62, 62, 76, 76, 84, 84, 88, 88, 95, 95, 102, 102, 107, 107, 111, 111, 116, 116, 116, 116, 128, 128, 129, 129, 138, 138, 146, 146, 158, 158, 178, 178, 719, 719, 720, 720, 725, 725, 725, 725, 831, 831, 832, 832, 1082, 1082, 1082, 1082, 1374, 1374, 1386, 1386, 1412, 1412, 1448, 1448]}, "dispersion_cm-1": {"(ζ, 0, 0)": {"ζ = 0": [0, 0, 0, 46, 49, 53, 60, 60, 64, 71, 76, 86, 88, 91, 92, 99, 100, 102, 105, 108, 113, 114, 114, 122, 126, 132, 136, 136, 149, 151, 153, 157, 160, 168, 171, 189, 719, 719, 720, 721, 725, 725, 725, 726, 831, 832, 832, 832, 1082, 1082, 1082, 1082, 1375, 1395, 1399, 1400, 1405, 1414, 1419, 1438], "ζ = 1/2*": [37, 37, 46, 50, 54, 57, 61, 69, 70, 76, 79, 82, 87, 95, 97, 100, 103, 103, 105, 107, 114, 115, 120, 122, 125, 127, 131, 140, 145, 146, 151, 157, 159, 168, 168, 179, 719, 719, 720, 720, 725, 725, 725, 726, 831, 831, 832, 832, 1081, 1081, 1082, 1082, 1377, 1383, 1392, 1404, 1406, 1418, 1428, 1446], "ζ = 1": [32, 44, 48, 53, 63, 66, 68, 76, 83, 84, 87, 88, 95, 97, 98, 101, 102, 104, 108, 111, 112, 114, 118, 118, 122, 128, 132, 138, 141, 142, 150, 155, 158, 163, 167, 169, 719, 719, 720, 720, 724, 725, 725, 725, 831, 832, 832, 832, 1082, 1082, 1082, 1082, 1370, 1375, 1396, 1402, 1404, 1423, 1437, 1456]}, "(0, ζ, 0)": {"ζ = 0": [0, 0, 0, 46, 49, 52, 60, 61, 64, 71, 75, 86, 88, 92, 92, 100, 102, 102, 102, 108, 112, 114, 116, 117, 122, 132, 136, 136, 147, 149, 157, 160, 164, 168, 170, 189, 719, 719, 720, 721, 725, 725, 725, 726, 831, 832, 832, 832, 1082, 1082, 1082, 1082, 1366, 1396, 1399, 1400, 1405, 1414, 1414, 1460], "ζ = 1/2*": [15, 29, 44, 52, 55, 59, 63, 66, 70, 78, 84, 86, 88, 93, 95, 101, 103, 104, 106, 109, 109, 117, 117, 120, 121, 126, 133, 135, 143, 152, 153, 159, 164, 165, 168, 177, 719, 719, 719, 720, 725, 725, 725, 726, 831, 832, 832, 832, 1081, 1081, 1082, 1083, 1368, 1386, 1398, 1404, 1405, 1410, 1430, 1458], "ζ = 1": [32, 44, 48, 53, 63, 66, 68, 76, 83, 84, 87, 88, 95, 97, 98, 101, 102, 104, 108, 111, 112, 114, 118, 118, 122, 128, 132, 138, 141, 142, 150, 155, 158, 163, 167, 169, 719, 719, 720, 720, 724, 725, 725, 725, 831, 832, 832, 832, 1082, 1082, 1082, 1082, 1370, 1375, 1396, 1402, 1404, 1423, 1437, 1456]}, "(0, 0, ζ)": {"ζ = 0": [0, 0, 0, 46, 49, 53, 60, 60, 64, 71, 75, 86, 88, 91, 92, 99, 100, 102, 107, 108, 113, 113, 114, 122, 122, 132, 136, 136, 149, 149, 153, 157, 160, 168, 171, 193, 719, 719, 720, 721, 725, 725, 725, 726, 831, 832, 832, 832, 1082, 1082, 1082, 1082, 1375, 1396, 1399, 1400, 1405, 1414, 1419, 1426], "ζ = 1/4*": [16, 16, 40, 42, 46, 51, 54, 60, 67, 69, 72, 81, 82, 91, 93, 100, 102, 103, 108, 110, 114, 115, 119, 122, 123, 130, 137, 141, 143, 149, 154, 156, 157, 161, 178, 190, 719, 719, 720, 721, 725, 725, 726, 726, 831, 832, 832, 832, 1082, 1082, 1082, 1082, 1378, 1394, 1396, 1399, 1407, 1413, 1417, 1423], "ζ = 1/2": [27, 27, 32, 32, 43, 43, 53, 53, 74, 74, 82, 82, 88, 88, 97, 97, 101, 101, 107, 107, 117, 117, 126, 126, 128, 128, 136, 136, 144, 144, 152, 152, 157, 157, 185, 185, 719, 719, 720, 720, 725, 725, 725, 725, 832, 832, 832, 832, 1082, 1082, 1082, 1082, 1386, 1386, 1396, 1396, 1412, 1412, 1417, 1417]}}, "density_of_states": {"bin_width_cm-1": 100, "percent_of_modes": [26, 34, 0, 0, 0, 0, 0, 13, 7, 0, 7, 0, 0, 6, 7]}, "mean_frequency_cm-1": 474, "mean_frequency_by_element_cm-1": {"Rb": 76, "K": 125, "N": 932, "O": 446}, "debye_temperature_of_the_mean_frequency_K": 910, "widest_gap_cm-1": 526, "branch_groups": [{"branches": 36, "range_cm-1": [0, 193], "kinetic_energy_percent": {"O": 59, "K": 17, "Rb": 17}}, {"branches": 8, "range_cm-1": [719, 726], "kinetic_energy_percent": {"O": 93}}, {"branches": 4, "range_cm-1": [831, 834], "kinetic_energy_percent": {"N": 77, "O": 23}}, {"branches": 4, "range_cm-1": [1081, 1083], "kinetic_energy_percent": {"O": 100}}, {"branches": 8, "range_cm-1": [1366, 1460], "kinetic_energy_percent": {"N": 71, "O": 29}}], "zero_point_energy_meV_per_atom": 88.2, "vibrational_free_energy_meV_per_atom": {"50 K": 87, "100 K": 83, "200 K": 66, "298 K": 41, "600 K": -67, "1000 K": -261}, "vibrational_entropy_J_per_K_mol_atoms": {"50 K": 4.6, "100 K": 11.7, "200 K": 21.1, "298 K": 27.4, "600 K": 40.7, "1000 K": 52.0}, "isochoric_heat_capacity_J_per_K_mol_atoms": {"50 K": 7.6, "100 K": 12.2, "200 K": 14.9, "298 K": 16.8, "600 K": 21.1, "1000 K": 23.2}, "isochoric_specific_heat_at_298_K_J_per_g_K": 0.678, "mean_on_site_force_constant_N_per_m": {"Rb": 35, "K": 40, "N": 937, "O": 369}, "rms_displacement_along_one_axis_at_298_K_Å": {"Rb": 0.182, "K": 0.173, "N": 0.177, "O": 0.216}, "rms_displacement_along_one_axis_at_0_K_Å": {"Rb": 0.057, "K": 0.065, "N": 0.066, "O": 0.086}, "rms_displacement_by_axis_at_298_K_Å": {"Rb": {"a": 0.187, "b": 0.178, "c": 0.191}, "K": {"a": 0.181, "b": 0.174, "c": 0.171}, "N": {"a": 0.173, "b": 0.182, "c": 0.176}, "O": {"a": 0.228, "b": 0.204, "c": 0.233}}}, "structure": {"cell": {"a": 9.031, "b": 10.976, "c": 7.353, "beta": 110}, "sites": [["Rb", "4e", 0, 0.141, 0.25], ["K", "4e", 0, 0.6033, 0.25], ["N", "8f", 0.2432, 0.3778, 0.2816], ["O", "8f", 0.1162, 0.3787, 0.1414], ["O", "8f", 0.182, 0.2196, 0.6671], ["O", "8f", 0.2062, 0.0255, 0.6271]], "relaxed_in": "r²SCAN", "starting_structure": "a calculated one from the Alexandria database"}, "ground_state": {"method": "r²SCAN", "program": "dft", "energy_above_hull_meV_per_atom": 8, "magnetic_order": "none"}, "notes_on_the_results": {"notes": ["The zone's boundary is listed only where a wave doubles the cell. The softest mode there has 40% of its kinetic energy on O, 31% on Rb, 18% on K and 11% on N."]}, "run_times": {"this_property": ["r²SCAN single point (20 atoms, 4×4×4 k-mesh): 58 s on 4 vCPUs (Intel Xeon).", "r²SCAN single point, 138 runs: from 6 s (20 atoms, 4×4×4 k-mesh) to 80 s (40 atoms, 32 k-points) on 16 vCPUs, summing to 56 min.", "r²SCAN DFPT permittivity and Born charges with their ground state (20 atoms, 36 k-points, further k-points of its own for the field's response): 42 s on 16 vCPUs (Intel Xeon).", "phonopy, phonon spectrum and thermal properties from given force constants (20 atoms): 6 s on 4 vCPUs (AMD EPYC).", "phonopy, phonon density of states from given force constants (20 atoms): 3 s on 4 vCPUs (AMD EPYC).", "phonopy, phonon dispersion from given force constants (20 atoms): 2 s on 4 vCPUs (AMD EPYC).", "Together these used 15 vCPU-hours."]}}